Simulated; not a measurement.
{"formula": "Mg2RuZn3", "space_group": "R-3m", "property": "orbital make-up of the electronic states", "method": {"name": "r²SCAN, with Löwdin's projections of the states", "program": "our DFT code", "known_error": "In our tests on 61 crystals, our DFT code and VASP agreed within 0.05 eV on a centre and 1 point on a share nine times in ten, but another choice of orbitals often changes a share by 10 to 60% of itself, and typically moves a centre by 0.1 eV, or by 0.3 for an early metal's d and 0.7 for a metal's p."}, "notes": ["Our DFT code projects the states on free atoms' orbitals, made orthogonal by Löwdin's method, and our own script averages over energy, so counts and shares are approximate.", "A shell's centre is the mean energy of the middle 80% of its filled states, over all its element's atoms, and its marks are the means around their 10% and 90% points. Its count includes its share of the bonds, so a formally empty shell has one too.", "In our tests against measurement (in arXiv:1505.05245 and arXiv:2007.11150), r²SCAN put the d states of Zn and Cd 1.6 to 3.2 eV too high.", "Energies are from the Fermi level, and states are counted down to −12 eV, or −17 for Zn 3d. A shell may have gaps between its marks, so its centre is a mean and needn't be a level. Weight in a distant band can pull a mark far out, and the centre too.", "Densities of states are of both spins, and are converged to about 5%, except beside narrow peaks and in dips. Those at the Fermi level are averaged over about 0.1 eV, so beside a steep edge they take in its tail."], "caution": "Some of these results are doubtful; see the notes after them.", "structure": {"cell": {"a": 5.056, "c": 12.786}, "sites": [["Mg", "6c", 0, 0, 0.3653], ["Ru", "3a", 0, 0, 0], ["Zn", "9d", 0.5, 0, 0.5]], "relaxed_in": "r²SCAN", "starting_structure": "a calculated one from the Alexandria database"}, "values": {"filled_shells": {"Ru 4d": {"electrons_per_atom": 8.2, "centre_eV": -1.68, "lower_mark_eV": -3.9, "upper_mark_eV": -0.7}, "Zn 3d": {"electrons_per_atom": 10.0, "centre_eV": -7.43, "lower_mark_eV": -8.0, "upper_mark_eV": -7.0}}, "states_at_the_fermi_level_per_eV_per_atom": 0.33, "mean_states_per_eV_per_atom_in_ranges_from_the_fermi_level": {"−1.5 to 0 eV": 0.63, "−0.3 to 0 eV": 0.39, "0 to 0.3 eV": 0.27, "0 to 1.5 eV": 0.3}, "shares_at_the_fermi_level_percent": {"Ru 4d": 25, "Zn 3d": 1, "the rest": 74}, "states_at_the_fermi_level_per_eV_per_atom_of_its_element": {"Ru 4d": 0.5, "Zn 3d": 0.008}}, "ground_state": {"method": "r²SCAN", "program": "our DFT code", "energy_above_hull_meV_per_atom": 0, "magnetic_order": "none"}, "notes_on_the_results": {"notes": ["Within 1.5 eV of the Fermi level the density of states, per eV and atom and averaged over about 0.1 eV, is highest (1.09) at −1.10 eV. It stays above half of that from −2.12 to −0.83 eV, which reaches beyond those 1.5 eV. Within 1.5 eV of the Fermi level it is lowest (0.24) at the upper end of that range.", "The rest of the states lies in shells that aren't named, such as most elements' outer s, or in no orbital, as between the atoms. At the Fermi level it is so large that the named shells are a poor description. Most metals' empty p shells aren't projected on, so their neighbours' counts and shares take in part of that weight."]}, "run_times": {"this_property": ["Our DFT code, r²SCAN single point with density of states (6 atoms, 9×9×9 k-mesh, 16×16×16 k-mesh for the density of states): 15 s on 16 vCPUs (AMD EPYC)."]}}